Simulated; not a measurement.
{"series": "dissociative adsorption, as the reaction changes (crystal: Si₀.₅Ge₀.₅; face: (001)-2×1; cover of the other sites: none; at the two atoms of one dimer (bare Si and bare Si))", "what_changes": "the reaction", "about": "These values are gathered from the members' own records, and the series may have further members that aren't given here. A pair of members is compared in the methods that have both. The methods disagree on it if two put it in opposite orders, each by more than any stated margin, and it's otherwise too close to tell if one is within that margin. Signs are counted likewise. A percentage is null where the mean size is within the margin. Agreement between methods doesn't show that they're right.", "quantities": [{"quantity": "the barrier from the lowest earlier minimum on the surface to the saddle, in eV", "methods_and_checks": ["Plane-wave PAW DFT on slabs in the DFT code, with no zero-point terms. A learned potential proposed the structures, r²SCAN+rVV10 converged them, and any other method is a single point on those. This sort of step missed our check against measurements. Against 3 measured activation energies of hydrides' and HCl's sticking on Si(001) and Ge(001), with zero-point terms added and the lowest of our mechanisms for each, r²SCAN+rVV10 was off by 0.33 eV on average (98% of their mean size), and too low in each. On the same structures the error was 0.26 eV (77%) in HSE06-D3(BJ), 0.21 eV (62%) in rev-vdW-DF2, 0.19 eV (57%) in RPBE. An apparent activation energy of sticking is only a rough measure of the saddle's energy from the gas. RPBE has no dispersion term, so can put a state that dispersion binds, as it does a large adsorbed molecule, far too high. The methods' agreement is therefore also counted without it."], "members": [{"member": "AsH₃(g) → AsH₂* + H*", "r²SCAN+rVV10": 0.71, "HSE06-D3(BJ)": 0.78, "rev-vdW-DF2": 0.7, "RPBE": 0.66}, {"member": "BH₃(g) → BH₂* + H*", "note": "Its own record lists a doubt. In its lowest product a fragment is also bonded to a further atom of the surface, and other members may have missed such a form.", "r²SCAN+rVV10": 0.09, "HSE06-D3(BJ)": 0.1, "rev-vdW-DF2": 0.09, "RPBE": 0.1}, {"member": "GeH₄(g) → GeH₃* + H*", "r²SCAN+rVV10": 0.33, "HSE06-D3(BJ)": 0.33, "rev-vdW-DF2": 0.37, "RPBE": 0.39}, {"member": "PH₃(g) → PH₂* + H*", "r²SCAN+rVV10": 0.84, "HSE06-D3(BJ)": 0.92, "rev-vdW-DF2": 0.84, "RPBE": 0.8}, {"member": "SiH₂Cl₂(g) → SiHCl₂* + H*", "note": "Its own record lists a doubt.", "r²SCAN+rVV10": 0.18, "HSE06-D3(BJ)": 0.17, "rev-vdW-DF2": 0.25, "RPBE": 0.28}, {"member": "SiH₃CH₃(g) → SiH₂CH₃* + H*", "r²SCAN+rVV10": 0.25, "HSE06-D3(BJ)": 0.28, "rev-vdW-DF2": 0.33, "RPBE": 0.33}, {"member": "SiH₄(g) → SiH₃* + H*", "r²SCAN+rVV10": 0.4, "HSE06-D3(BJ)": 0.46, "rev-vdW-DF2": 0.48, "RPBE": 0.27}, {"member": "Si₂H₆(g) → Si₂H₅* + H*", "note": "Its own record lists a doubt.", "r²SCAN+rVV10": 0.27, "HSE06-D3(BJ)": 0.33, "rev-vdW-DF2": 0.34, "RPBE": 0.14}], "agreement": {"margin": 0.03, "all methods but RPBE": {"on_each_member's_sign": {"agree": 8, "disagree": 0}, "on_each_pair's_order": {"agree": 26, "disagree": 0, "too_close_to_tell": 2}}, "all methods": {"on_each_member's_sign": {"agree": 8, "disagree": 0}, "on_each_pair's_order": {"agree": 22, "disagree": 4, "too_close_to_tell": 2}}, "HSE06-D3(BJ) against r²SCAN+rVV10": {"on_each_member's_sign": {"agree": 8, "disagree": 0}, "on_each_pair's_order": {"agree": 26, "disagree": 0, "too_close_to_tell": 2}, "mean_difference": 0.0375, "mean_absolute_difference_as_percent_of_the_mean_size": 10.4, "mean_absolute_difference_in_changes_between_members_as_percent_of_their_mean_size": 13.8}, "rev-vdW-DF2 against r²SCAN+rVV10": {"on_each_member's_sign": {"agree": 8, "disagree": 0}, "on_each_pair's_order": {"agree": 26, "disagree": 0, "too_close_to_tell": 2}, "mean_difference": 0.0412, "mean_absolute_difference_as_percent_of_the_mean_size": 11.4, "mean_absolute_difference_in_changes_between_members_as_percent_of_their_mean_size": 15.1}, "RPBE against r²SCAN+rVV10": {"on_each_member's_sign": {"agree": 8, "disagree": 0}, "on_each_pair's_order": {"agree": 23, "disagree": 3, "too_close_to_tell": 2}, "mean_difference": -0.0125, "mean_absolute_difference_as_percent_of_the_mean_size": 19.5, "mean_absolute_difference_in_changes_between_members_as_percent_of_their_mean_size": 36.1}}}, {"quantity": "the largest rise on the whole way from the reactants to the products, any desorption included, in eV", "methods_and_checks": ["Plane-wave PAW DFT on slabs in the DFT code, with no zero-point terms. A learned potential proposed the structures, r²SCAN+rVV10 converged them, and any other method is a single point on those. This sort of step missed our check against measurements. Against 3 measured activation energies of hydrides' and HCl's sticking on Si(001) and Ge(001), with zero-point terms added and the lowest of our mechanisms for each, r²SCAN+rVV10 was off by 0.33 eV on average (98% of their mean size), and too low in each. On the same structures the error was 0.26 eV (77%) in HSE06-D3(BJ), 0.21 eV (62%) in rev-vdW-DF2, 0.19 eV (57%) in RPBE. An apparent activation energy of sticking is only a rough measure of the saddle's energy from the gas. RPBE has no dispersion term, so can put a state that dispersion binds, as it does a large adsorbed molecule, far too high. The methods' agreement is therefore also counted without it."], "members": [{"member": "AsH₃(g) → AsH₂* + H*", "r²SCAN+rVV10": 0.71, "HSE06-D3(BJ)": 0.78, "rev-vdW-DF2": 0.7, "RPBE": 0.66}, {"member": "BH₃(g) → BH₂* + H*", "note": "Its own record lists a doubt. In its lowest product a fragment is also bonded to a further atom of the surface, and other members may have missed such a form.", "r²SCAN+rVV10": 0.09, "HSE06-D3(BJ)": 0.1, "rev-vdW-DF2": 0.09, "RPBE": 0.1}, {"member": "GeH₄(g) → GeH₃* + H*", "r²SCAN+rVV10": 0.33, "HSE06-D3(BJ)": 0.33, "rev-vdW-DF2": 0.37, "RPBE": 0.39}, {"member": "PH₃(g) → PH₂* + H*", "r²SCAN+rVV10": 0.84, "HSE06-D3(BJ)": 0.92, "rev-vdW-DF2": 0.84, "RPBE": 0.8}, {"member": "SiH₂Cl₂(g) → SiHCl₂* + H*", "note": "Its own record lists a doubt.", "r²SCAN+rVV10": 0.18, "HSE06-D3(BJ)": 0.17, "rev-vdW-DF2": 0.25, "RPBE": 0.4}, {"member": "SiH₃CH₃(g) → SiH₂CH₃* + H*", "r²SCAN+rVV10": 0.25, "HSE06-D3(BJ)": 0.28, "rev-vdW-DF2": 0.33, "RPBE": 0.36}, {"member": "SiH₄(g) → SiH₃* + H*", "r²SCAN+rVV10": 0.4, "HSE06-D3(BJ)": 0.46, "rev-vdW-DF2": 0.48, "RPBE": 0.38}, {"member": "Si₂H₆(g) → Si₂H₅* + H*", "note": "Its own record lists a doubt.", "r²SCAN+rVV10": 0.27, "HSE06-D3(BJ)": 0.33, "rev-vdW-DF2": 0.34, "RPBE": 0.32}], "agreement": {"margin": 0.03, "all methods but RPBE": {"on_each_member's_sign": {"agree": 8, "disagree": 0}, "on_each_pair's_order": {"agree": 26, "disagree": 0, "too_close_to_tell": 2}}, "all methods": {"on_each_member's_sign": {"agree": 8, "disagree": 0}, "on_each_pair's_order": {"agree": 19, "disagree": 3, "too_close_to_tell": 6}}, "HSE06-D3(BJ) against r²SCAN+rVV10": {"on_each_member's_sign": {"agree": 8, "disagree": 0}, "on_each_pair's_order": {"agree": 26, "disagree": 0, "too_close_to_tell": 2}, "mean_difference": 0.0375, "mean_absolute_difference_as_percent_of_the_mean_size": 10.4, "mean_absolute_difference_in_changes_between_members_as_percent_of_their_mean_size": 13.8}, "rev-vdW-DF2 against r²SCAN+rVV10": {"on_each_member's_sign": {"agree": 8, "disagree": 0}, "on_each_pair's_order": {"agree": 26, "disagree": 0, "too_close_to_tell": 2}, "mean_difference": 0.0412, "mean_absolute_difference_as_percent_of_the_mean_size": 11.4, "mean_absolute_difference_in_changes_between_members_as_percent_of_their_mean_size": 15.1}, "RPBE against r²SCAN+rVV10": {"on_each_member's_sign": {"agree": 8, "disagree": 0}, "on_each_pair's_order": {"agree": 20, "disagree": 2, "too_close_to_tell": 6}, "mean_difference": 0.0425, "mean_absolute_difference_as_percent_of_the_mean_size": 18.2, "mean_absolute_difference_in_changes_between_members_as_percent_of_their_mean_size": 34.7}}}, {"quantity": "the saddle's energy from the gas, in eV", "methods_and_checks": ["Plane-wave PAW DFT on slabs in the DFT code, with no zero-point terms. A learned potential proposed the structures, r²SCAN+rVV10 converged them, and any other method is a single point on those. This sort of step missed our check against measurements. Against 3 measured activation energies of hydrides' and HCl's sticking on Si(001) and Ge(001), with zero-point terms added and the lowest of our mechanisms for each, r²SCAN+rVV10 was off by 0.33 eV on average (98% of their mean size), and too low in each. On the same structures the error was 0.26 eV (77%) in HSE06-D3(BJ), 0.21 eV (62%) in rev-vdW-DF2, 0.19 eV (57%) in RPBE. An apparent activation energy of sticking is only a rough measure of the saddle's energy from the gas. RPBE has no dispersion term, so can put a state that dispersion binds, as it does a large adsorbed molecule, far too high. The methods' agreement is therefore also counted without it."], "members": [{"member": "AsH₃(g) → AsH₂* + H*", "r²SCAN+rVV10": -0.37, "HSE06-D3(BJ)": -0.47, "rev-vdW-DF2": -0.19, "RPBE": 0.2}, {"member": "BH₃(g) → BH₂* + H*", "note": "Its own record lists a doubt. In its lowest product a fragment is also bonded to a further atom of the surface, and other members may have missed such a form.", "r²SCAN+rVV10": -2.07, "HSE06-D3(BJ)": -2.01, "rev-vdW-DF2": -1.8, "RPBE": -1.49}, {"member": "GeH₄(g) → GeH₃* + H*", "r²SCAN+rVV10": -0.06, "HSE06-D3(BJ)": -0.12, "rev-vdW-DF2": 0.06, "RPBE": 0.41}, {"member": "PH₃(g) → PH₂* + H*", "r²SCAN+rVV10": -0.53, "HSE06-D3(BJ)": -0.56, "rev-vdW-DF2": -0.35, "RPBE": 0.05}, {"member": "SiH₂Cl₂(g) → SiHCl₂* + H*", "note": "Its own record lists a doubt.", "r²SCAN+rVV10": -0.22, "HSE06-D3(BJ)": -0.36, "rev-vdW-DF2": -0.12, "RPBE": 0.4}, {"member": "SiH₃CH₃(g) → SiH₂CH₃* + H*", "r²SCAN+rVV10": -0.26, "HSE06-D3(BJ)": -0.33, "rev-vdW-DF2": -0.09, "RPBE": 0.36}, {"member": "SiH₄(g) → SiH₃* + H*", "r²SCAN+rVV10": -0.12, "HSE06-D3(BJ)": -0.17, "rev-vdW-DF2": 0.04, "RPBE": 0.38}, {"member": "Si₂H₆(g) → Si₂H₅* + H*", "note": "Its own record lists a doubt.", "r²SCAN+rVV10": -0.38, "HSE06-D3(BJ)": -0.5, "rev-vdW-DF2": -0.23, "RPBE": 0.32}], "agreement": {"margin": 0.03, "all methods but RPBE": {"on_each_member's_sign": {"agree": 6, "disagree": 2}, "on_each_pair's_order": {"agree": 25, "disagree": 0, "too_close_to_tell": 3}}, "all methods": {"on_each_member's_sign": {"agree": 1, "disagree": 7}, "on_each_pair's_order": {"agree": 22, "disagree": 1, "too_close_to_tell": 5}}, "HSE06-D3(BJ) against r²SCAN+rVV10": {"on_each_member's_sign": {"agree": 8, "disagree": 0}, "on_each_pair's_order": {"agree": 26, "disagree": 0, "too_close_to_tell": 2}, "mean_difference": -0.0638, "mean_absolute_difference_as_percent_of_the_mean_size": 15.7, "mean_absolute_difference_in_changes_between_members_as_percent_of_their_mean_size": 12.0}, "rev-vdW-DF2 against r²SCAN+rVV10": {"on_each_member's_sign": {"agree": 6, "disagree": 2}, "on_each_pair's_order": {"agree": 25, "disagree": 0, "too_close_to_tell": 3}, "mean_difference": 0.166, "mean_absolute_difference_as_percent_of_the_mean_size": 33.2, "mean_absolute_difference_in_changes_between_members_as_percent_of_their_mean_size": 9.5}, "RPBE against r²SCAN+rVV10": {"on_each_member's_sign": {"agree": 1, "disagree": 7}, "on_each_pair's_order": {"agree": 23, "disagree": 0, "too_close_to_tell": 5}, "mean_difference": 0.58, "mean_absolute_difference_as_percent_of_the_mean_size": 115.7, "mean_absolute_difference_in_changes_between_members_as_percent_of_their_mean_size": 14.1}}}, {"quantity": "the adsorption energy, in eV", "methods_and_checks": ["Plane-wave PAW DFT on slabs in the DFT code, with no zero-point terms. A learned potential proposed the structures, r²SCAN+rVV10 converged them, and any other method is a single point on those. This sort of step missed our check against measurements. Against 3 measured activation energies of hydrides' and HCl's sticking on Si(001) and Ge(001), with zero-point terms added and the lowest of our mechanisms for each, r²SCAN+rVV10 was off by 0.33 eV on average (98% of their mean size), and too low in each. On the same structures the error was 0.26 eV (77%) in HSE06-D3(BJ), 0.21 eV (62%) in rev-vdW-DF2, 0.19 eV (57%) in RPBE. An apparent activation energy of sticking is only a rough measure of the saddle's energy from the gas. RPBE has no dispersion term, so can put a state that dispersion binds, as it does a large adsorbed molecule, far too high. The methods' agreement is therefore also counted without it."], "members": [{"member": "AsH₃(g) → AsH₂* + H*", "r²SCAN+rVV10": -1.08, "HSE06-D3(BJ)": -1.25, "rev-vdW-DF2": -0.89, "RPBE": -0.45}, {"member": "BH₃(g) → BH₂* + H*", "note": "Its own record lists a doubt. In its lowest product a fragment is also bonded to a further atom of the surface, and other members may have missed such a form.", "r²SCAN+rVV10": -2.16, "HSE06-D3(BJ)": -2.11, "rev-vdW-DF2": -1.89, "RPBE": -1.59}, {"member": "GeH₄(g) → GeH₃* + H*", "r²SCAN+rVV10": -0.39, "HSE06-D3(BJ)": -0.46, "rev-vdW-DF2": -0.32, "RPBE": 0.03}, {"member": "PH₃(g) → PH₂* + H*", "r²SCAN+rVV10": -1.37, "HSE06-D3(BJ)": -1.48, "rev-vdW-DF2": -1.18, "RPBE": -0.74}, {"member": "SiH₂Cl₂(g) → SiHCl₂* + H*", "note": "Its own record lists a doubt.", "r²SCAN+rVV10": -0.4, "HSE06-D3(BJ)": -0.53, "rev-vdW-DF2": -0.37, "RPBE": 0.12}, {"member": "SiH₃CH₃(g) → SiH₂CH₃* + H*", "r²SCAN+rVV10": -0.51, "HSE06-D3(BJ)": -0.61, "rev-vdW-DF2": -0.42, "RPBE": 0.03}, {"member": "SiH₄(g) → SiH₃* + H*", "r²SCAN+rVV10": -0.52, "HSE06-D3(BJ)": -0.63, "rev-vdW-DF2": -0.45, "RPBE": 0.11}, {"member": "Si₂H₆(g) → Si₂H₅* + H*", "note": "Its own record lists a doubt.", "r²SCAN+rVV10": -0.65, "HSE06-D3(BJ)": -0.83, "rev-vdW-DF2": -0.57, "RPBE": 0.18}], "agreement": {"margin": 0.03, "all methods but RPBE": {"on_each_member's_sign": {"agree": 8, "disagree": 0}, "on_each_pair's_order": {"agree": 26, "disagree": 0, "too_close_to_tell": 2}}, "all methods": {"on_each_member's_sign": {"agree": 3, "disagree": 3, "too_close_to_tell": 2}, "on_each_pair's_order": {"agree": 19, "disagree": 6, "too_close_to_tell": 3}}, "HSE06-D3(BJ) against r²SCAN+rVV10": {"on_each_member's_sign": {"agree": 8, "disagree": 0}, "on_each_pair's_order": {"agree": 26, "disagree": 0, "too_close_to_tell": 2}, "mean_difference": -0.102, "mean_absolute_difference_as_percent_of_the_mean_size": 13.0, "mean_absolute_difference_in_changes_between_members_as_percent_of_their_mean_size": 11.5}, "rev-vdW-DF2 against r²SCAN+rVV10": {"on_each_member's_sign": {"agree": 8, "disagree": 0}, "on_each_pair's_order": {"agree": 26, "disagree": 0, "too_close_to_tell": 2}, "mean_difference": 0.124, "mean_absolute_difference_as_percent_of_the_mean_size": 14.0, "mean_absolute_difference_in_changes_between_members_as_percent_of_their_mean_size": 13.9}, "RPBE against r²SCAN+rVV10": {"on_each_member's_sign": {"agree": 3, "disagree": 3, "too_close_to_tell": 2}, "on_each_pair's_order": {"agree": 19, "disagree": 5, "too_close_to_tell": 4}, "mean_difference": 0.596, "mean_absolute_difference_as_percent_of_the_mean_size": 67.4, "mean_absolute_difference_in_changes_between_members_as_percent_of_their_mean_size": 19.7}}}, {"quantity": "the reaction energy, in eV", "methods_and_checks": ["Plane-wave PAW DFT on slabs in the DFT code, with no zero-point terms. A learned potential proposed the structures, r²SCAN+rVV10 converged them, and any other method is a single point on those. This sort of step missed our check against measurements. Against 3 measured activation energies of hydrides' and HCl's sticking on Si(001) and Ge(001), with zero-point terms added and the lowest of our mechanisms for each, r²SCAN+rVV10 was off by 0.33 eV on average (98% of their mean size), and too low in each. On the same structures the error was 0.26 eV (77%) in HSE06-D3(BJ), 0.21 eV (62%) in rev-vdW-DF2, 0.19 eV (57%) in RPBE. An apparent activation energy of sticking is only a rough measure of the saddle's energy from the gas. RPBE has no dispersion term, so can put a state that dispersion binds, as it does a large adsorbed molecule, far too high. The methods' agreement is therefore also counted without it."], "members": [{"member": "AsH₃(g) → AsH₂* + H*", "r²SCAN+rVV10": -2.46, "HSE06-D3(BJ)": -2.52, "rev-vdW-DF2": -2.17, "RPBE": -1.77}, {"member": "BH₃(g) → BH₂* + H*", "note": "Its own record says why its value may be off, so it's left out here."}, {"member": "GeH₄(g) → GeH₃* + H*", "r²SCAN+rVV10": -2.34, "HSE06-D3(BJ)": -2.38, "rev-vdW-DF2": -2.06, "RPBE": -1.7}, {"member": "PH₃(g) → PH₂* + H*", "r²SCAN+rVV10": -2.32, "HSE06-D3(BJ)": -2.34, "rev-vdW-DF2": -2.03, "RPBE": -1.66}, {"member": "SiH₂Cl₂(g) → SiHCl₂* + H*", "note": "Its own record lists a doubt. In RPBE another of its products lies lower.", "r²SCAN+rVV10": -2.43, "HSE06-D3(BJ)": -2.56, "rev-vdW-DF2": -2.17, "RPBE": -1.5}, {"member": "SiH₃CH₃(g) → SiH₂CH₃* + H*", "r²SCAN+rVV10": -2.27, "HSE06-D3(BJ)": -2.33, "rev-vdW-DF2": -1.98, "RPBE": -1.55}, {"member": "SiH₄(g) → SiH₃* + H*", "r²SCAN+rVV10": -2.21, "HSE06-D3(BJ)": -2.25, "rev-vdW-DF2": -1.92, "RPBE": -1.59}, {"member": "Si₂H₆(g) → Si₂H₅* + H*", "note": "Its own record lists a doubt.", "r²SCAN+rVV10": -2.57, "HSE06-D3(BJ)": -2.7, "rev-vdW-DF2": -2.26, "RPBE": -1.55}], "agreement": {"margin": 0.03, "all methods but RPBE": {"on_each_member's_sign": {"agree": 7, "disagree": 0}, "on_each_pair's_order": {"agree": 18, "disagree": 0, "too_close_to_tell": 3}}, "all methods": {"on_each_member's_sign": {"agree": 7, "disagree": 0}, "on_each_pair's_order": {"agree": 8, "disagree": 10, "too_close_to_tell": 3}}, "HSE06-D3(BJ) against r²SCAN+rVV10": {"on_each_member's_sign": {"agree": 7, "disagree": 0}, "on_each_pair's_order": {"agree": 18, "disagree": 0, "too_close_to_tell": 3}, "mean_difference": -0.0686, "mean_absolute_difference_as_percent_of_the_mean_size": 2.9, "mean_absolute_difference_in_changes_between_members_as_percent_of_their_mean_size": 33.8}, "rev-vdW-DF2 against r²SCAN+rVV10": {"on_each_member's_sign": {"agree": 7, "disagree": 0}, "on_each_pair's_order": {"agree": 19, "disagree": 0, "too_close_to_tell": 2}, "mean_difference": 0.287, "mean_absolute_difference_as_percent_of_the_mean_size": 12.1, "mean_absolute_difference_in_changes_between_members_as_percent_of_their_mean_size": 10.8}, "RPBE against r²SCAN+rVV10": {"on_each_member's_sign": {"agree": 7, "disagree": 0}, "on_each_pair's_order": {"agree": 9, "disagree": 9, "too_close_to_tell": 3}, "mean_difference": 0.754, "mean_absolute_difference_as_percent_of_the_mean_size": 31.8, "mean_absolute_difference_in_changes_between_members_as_percent_of_their_mean_size": 117.2}}}]}